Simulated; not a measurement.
{"material": "amorphous Ta₂O₅", "defect": "Zr in place of Ta", "method": "These results are calculated by density functional theory, in the hybrid HSE06 unless a key names another functional. The film is modelled by 6 periodic cells, with no surface, which were chosen from 8 for a low energy and a wide gap. First the learned potential PET-MAD-S 1.6 quenched them from the melt at about 70 K/ps, with springs to keep hot anions from pairing. r²SCAN then aged each by keeping whichever of over 100 local disturbances lowered it, and r²SCAN+rVV10 relaxed it to zero stress. Plain r²SCAN then relaxed its atoms once more. Each site is a random Ta atom of a cell. The film only relaxes about the defect, and isn't melted or annealed with it, so an impurity that was there during growth may be bonded otherwise. Our plane-wave PAW DFT code relaxed each charge at fixed volume and spin, first in r²SCAN (500 eV) from distorted starts and from the neighbouring charges' structures, and then in HSE06 (450 eV) from the best of those, at Γ. Spin–orbit coupling and zero-point motion are left out. Charged cells have Kumagai and Oba's correction, and vertical levels that of Gake et al., both in our own code, with the film's dielectric constants from perturbation theory in r²SCAN, at Γ in one to three of its cells.", "known_error": "In our tests, mostly on vacancies, H and main-group guests in oxides and nitrides, a site's thermodynamic level in HSE06 moved by 0.05 eV in VASP at the same structures (root mean square), by 0.2 in a cell four times as large, and by 0.2 with 60% more starts, which moved a mean of six sites by 0.1. Most hardly moved, and a few by 1 eV or more. Those starts moved HSE06's vertical levels by 0.4 eV, and formation energies in both HSE06 and r²SCAN by 0.2, apart from two sites in Si₃N₄. Where we compared them, HSE06's gaps of such cells lay from about 1.5 eV under measured ones (SiO₂ and AlN) to about 1 over (Nb₂O₅), so whether a level near an edge is in a real film's gap isn't settled.", "check_against_measurements": "In HSE06, eleven vertical levels in amorphous oxides were 0.9 eV from measured absorption, photoemission and detrapping energies (root mean square), which misses our bar of 0.6, though an absorption also has the attraction that these leave out. The error in a change was 1.2 eV, against 2.1 for predicting none. HSE06's thermodynamic levels in two silicate glasses failed against redox potentials in melts: under 80% of pairs were in order, and changes were worse than predicting none. A melt compensates each charge and these cells don't, and the errors follow the defect's charge, by about 1 eV for each unit.", "definitions": "A level is the Fermi level at which two relaxed charges are equal in energy, whatever barrier lies between them. A vertical level keeps the atoms of its first charge, and has no attraction between electron and hole. Each method's edges are its own highest filled and lowest empty levels of the same cell with nothing added. They can be tail states, and they and the film's own traps can lie on the miscoordinated atoms that a fast quench leaves. U is the level at which a charge gains an electron less that at which it loses one. It is given only at sites where every carrier is on or beside the defect, and the spin on the Zr changes in both steps with no bond between anions made or broken, so its mean needn't be the difference of the mean levels. A carrier counts as spread if under about half of it lies in a sphere of 15 atoms' volume. So small a cell can't hold a shallow, hydrogen-like state. A state with no unpaired electron is spin-restricted. Each method has its own state of each charge, which is the lowest that it found, except that one with a spread carrier has to be 0.7 eV lower to count, and one with a carrier trapped elsewhere 0.5 eV. Charges that weren't tried can be lower, as the film itself can trap further carriers. A bond is any contact within 0.45 Å of the covalent radii's sum that no third atom bridges at over 80°. Formation energies have the Fermi level at the method's own valence edge, and exchange atoms with ω-Zr and bcc Ta. They leave out what the glass itself gained, where undoing the defect shows a gain. If the Zr held all the change, its formal valence would be the charge plus 5.", "charges_tried": ["0", "−1", "−2"], "sites": 6, "levels": [{"charges": "0/−1", "above_valence_edge_in_hse06_ev": {"mean": 0.98, "standard_deviation": 0.25, "sites": 6}, "below_conduction_edge_in_hse06_ev": {"mean": 3.91, "standard_deviation": 0.27, "sites": 6}, "above_valence_edge_by_site_in_hse06_ev": [1.31, 0.55, 0.91, 0.94, 1.01, 1.14], "above_valence_edge_where_all_carriers_are_on_or_beside_the_defect_in_hse06_ev": {"mean": 0.94, "standard_deviation": 0.27, "sites": 5}, "above_valence_edge_in_r2scan_ev": {"mean": 0.3, "standard_deviation": 0.26, "sites": 6}, "notes_on_hse06": ["At 5 of the 6 sites the spin changes on the atoms beside the Zr, and hardly on the Zr itself.", "At 1 of the 6 sites a carrier lies mainly on the film's atoms beyond the defect's first neighbours at charge 0, in a trap that the film has anyway or that the defect made."]}, {"charges": "−1/−2", "above_valence_edge_in_hse06_ev": {"mean": 4.71, "standard_deviation": 0.13, "sites": 6}, "below_conduction_edge_in_hse06_ev": {"mean": 0.18, "standard_deviation": 0.11, "sites": 6}, "above_valence_edge_by_site_in_hse06_ev": [4.58, 4.54, 4.71, 4.82, 4.74, 4.86], "above_valence_edge_in_r2scan_ev": {"mean": 3.82, "standard_deviation": 0.08, "sites": 6}, "notes_on_hse06": ["At all 6 sites a carrier lies mainly on the film's atoms beyond the defect's first neighbours at charge −2, in a trap that the film has anyway or that the defect made."]}], "vertical_levels": [{"from_charge": "0", "to_charge": "−1", "above_valence_edge_in_hse06_ev": {"mean": 2.64, "standard_deviation": 0.4, "sites": 5}, "below_conduction_edge_in_hse06_ev": {"mean": 2.24, "standard_deviation": 0.39, "sites": 5}, "above_valence_edge_by_site_in_hse06_ev": [3.22, 2.14, 2.57, 2.8, 2.48, null], "notes_on_hse06": ["At 1 of the 6 sites there is no value, as a carrier lay away from the defect, the orbital nearest the gap wasn't the defect's, the changed state wasn't found on it, or a calculation failed. The mean leaves such sites out."]}], "states_in_hse06": [{"charge": "0", "sites_by_where_its_carriers_lie": {"on or beside the defect": 5, "some trapped elsewhere in the film": 1}, "sites_where_it_is_the_lowest_of_the_charges_tried_somewhere_in_the_gap": 6, "sites_by_unpaired_electrons": {"1": 6}, "sites_by_element_with_most_spin": {"O": 6}, "the_guests_spin_and_bonds_are_of": "the 5 of these sites with no carrier elsewhere", "spin_on_the_added_Zr_where_the_state_has_unpaired_electrons": {"mean": -0.01, "standard_deviation": 0.01, "sites": 5}, "bonds_of_the_added_Zr": {"O": {"mean_number": 6.0, "mean_length_angstrom": 2.1}}, "formation_energy_in_r2scan_ev": {"mean": 0.96, "standard_deviation": 0.35, "sites": 6}}, {"charge": "−1", "sites_where_it_is_the_lowest_of_the_charges_tried_somewhere_in_the_gap": 6, "sites_by_unpaired_electrons": {"0": 6}, "bonds_of_the_added_Zr": {"O": {"mean_number": 6.0, "mean_length_angstrom": 2.1}}, "formation_energy_in_r2scan_ev": {"mean": 1.26, "standard_deviation": 0.31, "sites": 6}}, {"charge": "−2", "sites_by_where_its_carriers_lie": {"some trapped elsewhere in the film": 6}, "sites_where_it_is_the_lowest_of_the_charges_tried_somewhere_in_the_gap": 6, "sites_by_unpaired_electrons": {"1": 6}, "sites_by_element_with_most_spin": {"Ta": 6}, "spin_on_the_added_Zr_where_the_state_has_unpaired_electrons": {"mean": 0.0, "standard_deviation": 0.0, "sites": 6}, "bonds_of_the_added_Zr": {"O": {"mean_number": 6.0, "mean_length_angstrom": 2.1}}, "formation_energy_in_r2scan_ev": {"mean": 5.08, "standard_deviation": 0.3, "sites": 6}}], "film": {"cells": 6, "atoms_in_a_cell": {"O": 75, "Ta": 30}, "atoms_of_all_its_cells_by_number_of_bonds_in_r2scan": {"O": {"2": 305, "3": 144, "4": 1}, "Ta": {"4": 2, "5": 50, "6": 109, "7": 18, "8": 1}}, "density_in_r2scan_rvv10_g_per_cm3": 7.66, "static_dielectric_constant_in_r2scan": 22.49, "electronic_dielectric_constant_in_r2scan": 4.44, "gap_in_hse06_ev": 4.88, "gap_in_r2scan_ev": 3.78, "cells_found_to_trap_one_hole_stably_with_nothing_added_in_hse06": "6 of 6", "level_of_that_hole_above_valence_edge_in_hse06_ev": {"mean": 1.01, "standard_deviation": 0.08, "sites": 6}, "cells_found_to_trap_one_electron_stably_with_nothing_added_in_hse06": "6 of 6", "level_of_that_electron_above_valence_edge_in_hse06_ev": {"mean": 4.6, "standard_deviation": 0.14, "sites": 6}}, "run_times": ["a batch of r²SCAN relaxations in our DFT code, 64 runs (105 atoms): 13 to 514 s each on 16 vCPUs (AMD EPYC).", "a batch of HSE06 relaxations in our DFT code, 32 runs (105 atoms): 40 to 1,235 s each on 16 vCPUs (AMD EPYC).", "a batch of HSE06 single points in our DFT code, 5 runs (105 atoms): 32 to 127 s each on 16 vCPUs (AMD EPYC, Intel Xeon)."]}